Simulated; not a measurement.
{"formula": "LaMgIr4", "space_group": "F-43m", "property": "optical response and colour of a metal", "method": {"name": "r²SCAN", "program": "dft", "known_error": "In our tests on 21 metals, its reflectance near 633 nm missed the measured one by 4 percentage points in the median, but by 19 to 28 in copper, TiN and AuAl₂, and in an earlier test by 38 in VN."}, "notes": ["The spectrum is that of independent particles, without local fields or spin–orbit coupling. The free electrons' damping isn't calculated, but taken as 0.1 eV. The transitions between bands are smeared by 0.1 eV, and their lifetimes, which would smooth peaks and dips, are left out.", "A reflectance is a flat surface's at normal incidence, and the colour is that of its mirror reflection in daylight. They and ε are means over polarisations. The film is free-standing and has that mean ε, and the sunlight is AM1.5G. The sphere is far smaller than the wavelength, and a value for a range is a mean over photon energy. The dip is the lowest clear local minimum from 390 to 750 nm, and its place is only rough.", "r²SCAN misplaces the f levels of La, so the transitions from or to them are unreliable.", "The lowest plasmon is taken as the first energy at which ε₁ rises through zero with an ε₂ under 2, or under 5 if that zero is sharp. The strongest peak of energy loss can lie far higher. Over 8 eV ε₁ often grazes zero, so the plasmon can be many eV wide, and another zero could have counted. Its energy hasn't been tested against measurement."], "structure": {"cell": {"a": 7.545}, "sites": [["La", "4a", 0, 0, 0], ["Mg", "4c", 0.25, 0.25, 0.25], ["Ir", "16e", 0.6244, 0.6244, 0.6244]], "relaxed_in": "r²SCAN", "starting_structure": "a calculated one from the Alexandria database"}, "values": {"unscreened_plasma_energy_of_free_electrons_eV": 3.2, "lowest_plasmon_eV": 13.19, "interband_onset_eV": null, "reflectance_percent": {"450 nm": 72, "550 nm": 63, "633 nm": 68, "650 nm": 67}, "permittivity_at_633_nm": {"ε1": -11, "ε2": 32}, "dip_in_reflectance": {"wavelength_nm": 530, "reflectance_percent": 62}, "interband_ε2": {"0.5 eV": 87, "0.75 eV": 78, "1 eV": 63, "1.25 eV": 44, "1.5 eV": 48, "2 eV": 30, "3 eV": 7.7, "5 eV": 9.2}, "plasmonic_quality_−ε1/ε2_at_633_nm": 0.35, "colour_CIELAB": {"L*": 85, "a*": 5, "b*": -5, "C*": 6}, "sunlight_absorbed_by_an_opaque_piece_percent": 33, "daylight_through_a_10_nm_film_percent": 16, "absorption_of_a_small_sphere_in_water_um2_per_um3": {"400 to 700 nm": 14, "700 to 1350 nm": 3.0}, "mean_interband_ε2_from_800_to_2500_nm": 63}, "ground_state": {"method": "r²SCAN", "program": "dft", "energy_above_hull_meV_per_atom": 73, "magnetic_order": "none"}, "notes_on_the_results": {"notes": ["The mean ε₁ first rises through zero at 0.37 eV, but with an ε₂ of 96 that is too damped to count as a plasmon. The lowest zero that is sharp, or has little loss, is the plasmon at 13.19 eV.", "Up to 8 eV, the mean ε₂ of the transitions between bands has a local peak of 11 at 4.0 eV. It is already over 1 at 0.3 eV, the lowest energy that is looked at, so no onset is given. A clear window, in which it stays under 1 just above the plasmon, is looked for only where the plasmon lies under 5 eV.", "Between 0.5 and 5 eV, a small sphere of it in water absorbs with its most prominent peak at 3.16 eV, where its cross-section for each volume is 46 μm² per μm³ and ε is −3.7 + 7.3i. By 5 eV that cross-section has risen further, to 56. The sphere's plasmon needs ε₁ near −3.5 and a small ε₂."]}, "run_times": {"this_property": ["r²SCAN single point with independent-particle optics (6 atoms, 8×8×8 k-mesh, 111 bands, k·p interpolation between the k-points): 38 s on 4 vCPUs (AMD EPYC)."]}}